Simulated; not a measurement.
{"formula": "Bi4FeAl7O18", "space_group": "P2", "property": "magnetic ground state among collinear orders", "method": {"name": "r²SCAN+U (U = 2.5 eV on Fe)", "program": "dft", "known_error": "On oxides and halides with a U in our tests, it told rightly whether a magnet has a net moment or is an antiferromagnet in 158 of 184, missed measured ordered moments by 0.3 μB on average, and gave an order to 10 of 11 that really have none. Its competing phases and elements may have used any of our builds. Put on one zero, their energies agreed within 0.13 meV per atom in nine of ten, but about one magnetic run in fifty ended in another state."}, "notes": ["The moments are spins alone, and a site's is that within a sphere whose radius is about 0.4 of its atom's shortest bond.", "A label such as O4 counts that element's sites, in the structure's order.", "The values with spin–orbit coupling rest on a further run, with no atom moved and the spins started along c. All the others leave it out.", "In our tests on oxides, the gap in r²SCAN with a U missed measured ones by 0.5 eV on average, and was about as often too wide as too narrow."], "caution": "Some of these results are doubtful; see the notes after them.", "structure": {"cell": {"a": 7.773, "b": 5.755, "c": 8.173, "beta": 90.15}, "sites": [["Bi", "2e", 0.1747, -0.0027, 0.3319], ["Bi", "2e", 0.3289, 0, 0.8295], ["Fe", "1a", 0, 0.2645, 0], ["Al", "1a", 0, 0.7424, 0], ["Al", "1d", 0.5, 0.2627, 0.5], ["Al", "1d", 0.5, 0.7397, 0.5], ["Al", "2e", 0.15, 0.5048, 0.6583], ["Al", "2e", 0.3552, 0.5027, 0.1626], ["O", "1b", 0, 0.5168, 0.5], ["O", "1c", 0.5, 0.4993, 0], ["O", "2e", 0.1283, 0.7484, 0.7934], ["O", "2e", 0.13, 0.2503, 0.7821], ["O", "2e", 0.1416, 0.5141, 0.0906], ["O", "2e", 0.148, 0.99, 0.0678], ["O", "2e", 0.3584, 0.0004, 0.5658], ["O", "2e", 0.3625, 0.5017, 0.584], ["O", "2e", 0.374, 0.2531, 0.2932], ["O", "2e", 0.3784, 0.7501, 0.2939]], "relaxed_in": "r²SCAN+U (U = 2.5 eV on Fe)", "starting_structure": "a guess, made by putting other elements into another crystal's structure, and relaxing or resizing it with learned potentials"}, "values": {"magnetic_order": "antiferromagnetic", "kind_of_order_is_decided_in_this_method": true, "net_moment_μB_per_formula_unit": 0.0, "site_moments_μB": {"Fe": [3.97, -3.97], "O4": [0.08, -0.08], "O5": [0.11, -0.11], "O6": [0.08, -0.08]}, "with_spin_orbit": {"sizes_of_spin_moments_μB": {"Fe": 3.97}}, "without_it_on_the_same_k_points": {"sizes_of_spin_moments_μB": {"Fe": 3.97}}, "list_of_orders": [{"order": "the ground state's order (spins opposed in all of the Fe–Fe pairs at 5.75 Å, all at 7.77 Å and none at 8.17 Å)", "energy_meV_per_magnetic_atom": -6.1}, {"order": "spins opposed in all of the Fe–Fe pairs at 5.75 Å, all at 7.77 Å and all at 8.17 Å", "energy_meV_per_magnetic_atom": -6.1}, {"order": "spins opposed in all of the Fe–Fe pairs at 5.75 Å, none at 7.77 Å and all at 8.17 Å", "energy_meV_per_magnetic_atom": -6.1}, {"order": "spins opposed in all of the Fe–Fe pairs at 5.75 Å, none at 7.77 Å and none at 8.17 Å", "energy_meV_per_magnetic_atom": -6.0}, {"order": "parallel spins", "energy_meV_per_magnetic_atom": 0}]}, "ground_state": {"method": "r²SCAN+U", "program": "dft", "energy_above_hull_meV_per_atom": 7}, "notes_on_the_results": {"notes": ["By their coarse meshes of k-points, the list's energies can be several meV off.", "Spins are opposed in all of the Fe–Fe pairs at 5.75 Å and in all at 7.77 Å. The spins form alternating (110) layers, 4.6 Å apart.", "This is the lowest state found from nine collinear starts. The list's distances and energies, per Fe, are from rougher runs with fewer k-points, on the structure relaxed from parallel spins. With the full k-points, and relaxed only where that promised a gain, this state lies 6.1 meV per Fe below parallel spins. Relaxing this order promised next to no gain, so its structure is the one to which the parallel start relaxed. The list leaves out further states, from −0.1 up."]}}